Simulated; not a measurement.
{"formula": "CaIrZn", "space_group": "Imma", "property": "relaxed structure and formation energy", "method": {"name": "r²SCAN", "program": "dft", "known_error": "On alloys and other crystals with few anions or none in our tests, it missed measured formation enthalpies by 0.05 eV per atom and volumes by 1.5% on average. Its competing phases and elements may have used any of our builds. Put on one zero, their energies agreed within 0.13 meV per atom in nine of ten, but about one magnetic run in fifty ended in another state."}, "notes": ["A learned potential took the relaxation's first steps, and DFT finished it. No distortion of lower symmetry was looked for, except any that an order of spins or orbitals brings, so the crystal may be unstable against one.", "The values with spin–orbit coupling rest on a further run, with no atom moved. All the others leave it out.", "The hull is built from a list of measured and predicted phases of these elements, in the same method. Most of those were relaxed by a learned potential and then loosely by DFT, which in a few left the potential's cell as it was.", "In our tests the cohesive energies of 22 transition metals missed by 0.4 eV per atom on average, and a compound carries its elements' errors in proportion.", "The states at the Fermi level are averaged over about 0.1 eV.", "The formation energy is relative to fcc Ca, fcc Ir and hcp Zn.", "Our list of phases has no other structure of this formula, so none was compared."], "structure": {"cell": {"a": 5.238, "b": 5.608, "c": 7.283}, "sites": [["Ca", "4e", 0, 0.25, 0.6338], ["Ir", "4a", 0, 0, 0], ["Zn", "4c", 0.25, 0.25, 0.25]], "relaxed_in": "r²SCAN", "before_relaxation": {"source": "a calculated one from the Alexandria database", "space_group": "Imma", "cell": {"a": 5.305, "b": 5.659, "c": 7.344}, "sites": [["Ca", "4e", 0, 0.25, 0.6337], ["Ir", "4a", 0, 0, 0], ["Zn", "4c", 0.25, 0.25, 0.25]]}}, "values": {"formation_energy_eV_per_atom": -0.48, "energy_above_hull_meV_per_atom": 24, "cohesive_energy_eV_per_atom": 4.04, "band_gap_eV": 0.0, "states_at_fermi_level_per_eV_per_atom": 0.62, "unenhanced_sommerfeld_coefficient_mJ_per_K2_per_mol_of_atoms": 1.47, "density_g_per_cm3": 9.24, "volume_Å3_per_atom": 17.83, "magnetic_order": "none", "formation_energy_with_spin_orbit_eV_per_atom": -0.476, "band_gap_with_spin_orbit_eV": 0.0, "states_at_fermi_level_with_spin_orbit_per_eV_per_atom": 0.65, "dimensions_of_bonding": 3, "is_polar": false, "nearest_neighbours_Å": {"Zn–Zn": 2.62, "Ir–Zn": 2.64, "Ca–Ir": 3.01}, "neighbours": {"Ca": "6 Ir (2 at 3.01 and 4 at 3.13 Å), 6 Zn (2 at 3.09 and 4 at 3.21 Å) and 4 Ca (2 at 3.12 and 2 at 3.41 Å)", "Ir": "4 Zn at 2.64 Å, 2 Ir at 2.80 Å and 6 Ca (2 at 3.01 and 4 at 3.13 Å) [icosahedron]", "Zn": "2 Zn at 2.62 Å, 4 Ir at 2.64 Å and 6 Ca (2 at 3.09 and 4 at 3.21 Å) [icosahedron]"}, "lowest_mixture_of_other_formulas": [{"formula": "Ca2IrZn3", "space_group": "P6_3/mmc", "share_of_atoms": 0.5, "formation_energy_eV_per_atom": -0.436, "structure_is_from": "Alexandria"}, {"formula": "Ca2Ir3Zn", "space_group": "Pmna", "share_of_atoms": 0.5, "formation_energy_eV_per_atom": -0.571, "structure_is_from": "our own calculations"}], "energy_above_that_mixture_meV_per_atom": 24}, "notes_on_the_results": {"notes": ["The relaxed crystal is itself among the listed phases, one from Alexandria.", "No lower state came from starting with parallel or opposed spins. The first, coarse run had moments, which died in the relaxation."]}, "run_times": {"relaxation_and_ground_state": ["The learned potential PET-MAD, first guess at the structure, which DFT may not use (6 atoms): 12 s on 4 vCPUs (AMD EPYC).", "r²SCAN single point, 10 runs: from 8 s (6 atoms, 300 k-points, light settings) to 19 s (12 atoms, 150 k-points, spin-polarised, light settings) on 4 vCPUs (AMD EPYC), summing to 1.9 min.", "r²SCAN single point, 2 runs (12 atoms, 192 k-points, spin-polarised, light settings): 10 to 12 s each on 16 vCPUs (AMD EPYC).", "r²SCAN relaxation, 2 runs (6 atoms, 7×7×7 k-mesh, spin-polarised, 5 steps): 8 to 10 s each on 16 vCPUs (AMD EPYC).", "r²SCAN single point with band energies (6 atoms, 400 k-points, bands at 322 k-points): 10 s on 16 vCPUs (AMD EPYC).", "r²SCAN single point with density of states (6 atoms, 192 k-points, 1,536-point k-mesh for the density of states): 15 s on 4 vCPUs (AMD EPYC).", "r²SCAN+SOC single point with density of states (6 atoms, 192 k-points, 1,536-point k-mesh for the density of states): 21 s on 16 vCPUs (AMD EPYC).", "Together these used 28 vCPU-minutes."]}}